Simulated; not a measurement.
{"series": "Ions by the loss of Cl from ZrCl₄₋ₙ(NMe2)ₙ, in the gas", "what_changes": "the number of Cl ligands that NMe2 replaces, n", "about": "These values are gathered from the members' own records, and the series may have further members that aren't given here. A pair of members is compared in the methods that have both. The methods disagree on it if two put it in opposite orders, each by more than any stated margin, and it's otherwise too close to tell if one is within that margin. Signs are counted likewise. A percentage is null where the mean size is within the margin. Agreement between methods doesn't show that they're right.", "quantities": [{"quantity": "the threshold at 0 K of dissociative attachment, with the electron on what is lost, in eV", "methods_and_checks": ["A threshold is the least energy that an electron has to bring for the parts at rest, with no barrier or resonance calculated, and a negative one means that the step gives out energy. Single points in PySCF, in a triple-zeta basis with diffuse functions (quadruple zeta for CCSD(T)), on ωB97X-D3(BJ) structures, with a shared spin–orbit shift and, unless the value is vertical, zero-point energy. A member may never have been made. Each ion has the lowest form that any start reached. Other isomers weren't searched for, and may lie lower. Thresholds of attachment aren't checked against measurements."], "members": [{"member": "e⁻ + ZrCl4 → ZrCl3 + Cl⁻", "ωB97M-V": 1.27, "PBE0-D3(BJ)": 1.34, "r²SCAN-D4": 1.37, "B2GP-PLYP-D3(BJ)": 1.43, "CCSD(T)": 1.36}, {"member": "e⁻ + ZrCl3(NMe2) → ZrCl2(NMe2) + Cl⁻", "ωB97M-V": 1.41, "PBE0-D3(BJ)": 1.44, "r²SCAN-D4": 1.45, "B2GP-PLYP-D3(BJ)": 1.55, "CCSD(T)": 1.48}, {"member": "e⁻ + ZrCl2(NMe2)2 → ZrCl(NMe2)2 + Cl⁻", "ωB97M-V": 1.65, "PBE0-D3(BJ)": 1.63, "r²SCAN-D4": 1.63, "B2GP-PLYP-D3(BJ)": 1.77}], "agreement": {"margin": 0.05, "all methods": {"on_each_member's_sign": {"agree": 3, "disagree": 0}, "on_each_pair's_order": {"agree": 3, "disagree": 0}}, "PBE0-D3(BJ) against ωB97M-V": {"on_each_member's_sign": {"agree": 3, "disagree": 0}, "on_each_pair's_order": {"agree": 3, "disagree": 0}, "mean_difference": 0.0267, "mean_absolute_difference_as_percent_of_the_mean_size": 2.8, "mean_absolute_difference_in_changes_between_members_as_percent_of_their_mean_size": 23.7}, "r²SCAN-D4 against ωB97M-V": {"on_each_member's_sign": {"agree": 3, "disagree": 0}, "on_each_pair's_order": {"agree": 3, "disagree": 0}, "mean_difference": 0.04, "mean_absolute_difference_as_percent_of_the_mean_size": 3.7, "mean_absolute_difference_in_changes_between_members_as_percent_of_their_mean_size": 31.6}, "B2GP-PLYP-D3(BJ) against ωB97M-V": {"on_each_member's_sign": {"agree": 3, "disagree": 0}, "on_each_pair's_order": {"agree": 3, "disagree": 0}, "mean_difference": 0.14, "mean_absolute_difference_as_percent_of_the_mean_size": 9.7, "mean_absolute_difference_in_changes_between_members_as_percent_of_their_mean_size": 10.5}, "CCSD(T) against ωB97M-V": {"on_each_member's_sign": {"agree": 2, "disagree": 0}, "on_each_pair's_order": {"agree": 1, "disagree": 0}, "mean_difference": 0.08, "mean_absolute_difference_as_percent_of_the_mean_size": 6.0, "mean_absolute_difference_in_changes_between_members_as_percent_of_their_mean_size": 14.3}}}, {"quantity": "the threshold at 0 K of dissociative ionisation, in eV", "methods_and_checks": ["A threshold is the least energy that an electron has to bring for the parts at rest, with no barrier or resonance calculated, and a negative one means that the step gives out energy. Single points in PySCF, in a triple-zeta basis with diffuse functions (quadruple zeta for CCSD(T)), on ωB97X-D3(BJ) structures, with a shared spin–orbit shift and, unless the value is vertical, zero-point energy. A member may never have been made. Each ion has the lowest form that any start reached. Other isomers weren't searched for, and may lie lower. The check that follows covers only the members that are marked as within it. On 16 measured thresholds of dissociative ionisation (of halomethanes, three hydrides and three carbonyls), ωB97M-V is off by a mean of 0.25 eV (2.1%), which passes the limit of 3% that was set beforehand, as do its trends."], "members": [{"member": "e⁻ + ZrCl4 → ZrCl3⁺ + Cl + 2 e⁻", "ωB97M-V": 12.74, "PBE0-D3(BJ)": 12.68, "r²SCAN-D4": 12.72, "B2GP-PLYP-D3(BJ)": 12.76, "CCSD(T)": 12.77}, {"member": "e⁻ + ZrCl3(NMe2) → ZrCl2(NMe2)⁺ + Cl + 2 e⁻", "ωB97M-V": 11.82, "PBE0-D3(BJ)": 11.74, "r²SCAN-D4": 11.79, "B2GP-PLYP-D3(BJ)": 11.8, "CCSD(T)": 11.82}, {"member": "e⁻ + ZrCl2(NMe2)2 → ZrCl(NMe2)2⁺ + Cl + 2 e⁻", "ωB97M-V": 11.17, "PBE0-D3(BJ)": 11.06, "r²SCAN-D4": 11.14, "B2GP-PLYP-D3(BJ)": 11.14}], "agreement": {"margin": 0.05, "all methods": {"on_each_member's_sign": {"agree": 3, "disagree": 0}, "on_each_pair's_order": {"agree": 3, "disagree": 0}}, "PBE0-D3(BJ) against ωB97M-V": {"on_each_member's_sign": {"agree": 3, "disagree": 0}, "on_each_pair's_order": {"agree": 3, "disagree": 0}, "mean_difference": -0.0833, "mean_absolute_difference_as_percent_of_the_mean_size": 0.7, "mean_absolute_difference_in_changes_between_members_as_percent_of_their_mean_size": 3.2}, "r²SCAN-D4 against ωB97M-V": {"on_each_member's_sign": {"agree": 3, "disagree": 0}, "on_each_pair's_order": {"agree": 3, "disagree": 0}, "mean_difference": -0.0267, "mean_absolute_difference_as_percent_of_the_mean_size": 0.2, "mean_absolute_difference_in_changes_between_members_as_percent_of_their_mean_size": 0.6}, "B2GP-PLYP-D3(BJ) against ωB97M-V": {"on_each_member's_sign": {"agree": 3, "disagree": 0}, "on_each_pair's_order": {"agree": 3, "disagree": 0}, "mean_difference": -0.01, "mean_absolute_difference_as_percent_of_the_mean_size": 0.2, "mean_absolute_difference_in_changes_between_members_as_percent_of_their_mean_size": 3.2}, "CCSD(T) against ωB97M-V": {"on_each_member's_sign": {"agree": 2, "disagree": 0}, "on_each_pair's_order": {"agree": 1, "disagree": 0}, "mean_difference": 0.015, "mean_absolute_difference_as_percent_of_the_mean_size": 0.1, "mean_absolute_difference_in_changes_between_members_as_percent_of_their_mean_size": 3.3}}}, {"quantity": "the threshold at 0 K of dissociative attachment, with the electron on what remains, in eV", "methods_and_checks": ["A threshold is the least energy that an electron has to bring for the parts at rest, with no barrier or resonance calculated, and a negative one means that the step gives out energy. Single points in PySCF, in a triple-zeta basis with diffuse functions (quadruple zeta for CCSD(T)), on ωB97X-D3(BJ) structures, with a shared spin–orbit shift and, unless the value is vertical, zero-point energy. A member may never have been made. Each ion has the lowest form that any start reached. Other isomers weren't searched for, and may lie lower. Thresholds of attachment aren't checked against measurements."], "members": [{"member": "e⁻ + ZrCl4 → ZrCl3⁻ + Cl", "note": "The methods disagree on the spin of ZrCl3⁻: the triplet is lower in PBE0-D3(BJ), by up to 0.02 eV. The relaxed ZrCl3⁻ is taken as the singlet in every method. In the reference determinant of B2GP-PLYP-D3(BJ), ZrCl3⁻ is a mixture of spins (⟨S²⟩ is 0.62, against 0.00 for a pure singlet), which makes B2GP-PLYP-D3(BJ) less sure.", "ωB97M-V": 3.44, "PBE0-D3(BJ)": 3.57, "r²SCAN-D4": 3.66, "B2GP-PLYP-D3(BJ)": 3.63, "CCSD(T)": 3.43}, {"member": "e⁻ + ZrCl3(NMe2) → ZrCl2(NMe2)⁻ + Cl", "ωB97M-V": 4.17, "PBE0-D3(BJ)": 4.29, "r²SCAN-D4": 4.4, "B2GP-PLYP-D3(BJ)": 4.26, "CCSD(T)": 4.09}, {"member": "e⁻ + ZrCl2(NMe2)2 → ZrCl(NMe2)2⁻ + Cl", "ωB97M-V": 4.83, "PBE0-D3(BJ)": 4.87, "r²SCAN-D4": 4.94, "B2GP-PLYP-D3(BJ)": 4.87}], "agreement": {"margin": 0.05, "all methods": {"on_each_member's_sign": {"agree": 3, "disagree": 0}, "on_each_pair's_order": {"agree": 3, "disagree": 0}}, "PBE0-D3(BJ) against ωB97M-V": {"on_each_member's_sign": {"agree": 3, "disagree": 0}, "on_each_pair's_order": {"agree": 3, "disagree": 0}, "mean_difference": 0.0967, "mean_absolute_difference_as_percent_of_the_mean_size": 2.3, "mean_absolute_difference_in_changes_between_members_as_percent_of_their_mean_size": 6.5}, "r²SCAN-D4 against ωB97M-V": {"on_each_member's_sign": {"agree": 3, "disagree": 0}, "on_each_pair's_order": {"agree": 3, "disagree": 0}, "mean_difference": 0.187, "mean_absolute_difference_as_percent_of_the_mean_size": 4.5, "mean_absolute_difference_in_changes_between_members_as_percent_of_their_mean_size": 8.6}, "B2GP-PLYP-D3(BJ) against ωB97M-V": {"on_each_member's_sign": {"agree": 3, "disagree": 0}, "on_each_pair's_order": {"agree": 3, "disagree": 0}, "mean_difference": 0.107, "mean_absolute_difference_as_percent_of_the_mean_size": 2.6, "mean_absolute_difference_in_changes_between_members_as_percent_of_their_mean_size": 10.8}, "CCSD(T) against ωB97M-V": {"on_each_member's_sign": {"agree": 2, "disagree": 0}, "on_each_pair's_order": {"agree": 1, "disagree": 0}, "mean_difference": -0.045, "mean_absolute_difference_as_percent_of_the_mean_size": 1.2, "mean_absolute_difference_in_changes_between_members_as_percent_of_their_mean_size": 9.6}}}]}